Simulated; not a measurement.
{"material": "A free film of non-polar orthorhombic (Pbcn) ZrO2 with (011) faces, 5 layers of cations thick, at its crystal's own lattice, bare", "series": ["A free film of non-polar orthorhombic (Pbcn) ZrO2 with (011) faces, at its crystal's own lattice, bare. What changes is the thickness.", "A free film of ZrO2 with faces that come from the fluorite cube's {110}, 5 layers of cations thick, at its crystal's own lattice, bare. What changes is the phase and its face.", "A free film of a compound in the phase non-polar orthorhombic (Pbcn) with (011) faces, 5 layers of cations thick, at its crystal's own lattice, bare. What changes is the compound."], "method": "Plane-wave PAW DFT in VASP 6.6.1, with static nuclei and a 600 eV cutoff, on a neutral periodic film of Zr10O20 with 14 Å of vacuum and a dipole correction. It was cut from the crystal's r²SCAN+rVV10 structure (indexed on a cell of 5.029, 5.615 and 5.183 Å at 90.0°, 90.0° and 90.0°), with a face of 5.029 × 7.641 Å at 90.0°. Energies are on a 2×1 k-mesh that is shifted off Γ. Levels are on a 2×2 one with Γ, which can miss a band's edge, and so are HSE06's energies, as differences from r²SCAN+rVV10's. One-shot HSE06 is HSE06's energy and levels on r²SCAN+rVV10's orbitals, without self-consistency. There is no vibrational energy, substrate or electrode. The learned potential PET-MAD, with an electrostatic term of ours, relaxed 834 arrangements of a face on 3 cuts of the crystal, with the inside held, and then 44 whole films. It also relaxed 7 starts made from the forms that like films take at another thickness or strain, in a smaller cell or in a like compound. With steps from PET-MAD, r²SCAN+rVV10 relaxed 2 structures, and this is the lowest that keeps the phase. The others ended -0.61 eV from it. No larger cell was searched, and no other phase unless this film or a like one fell into it. Every atom was free, with no symmetry. The other functionals' values are single points on that structure and on its crystal's. By our own marks, a film keeps its phase if at most a twentieth of its middle layers' bonds break, as few are new, and as vectors they lie within 0.35 Å of the crystal's on average. A bond that moves by over 1.2 Å counts as broken.", "known_errors": ["r²SCAN+rVV10's bare surface energies, as means over Wulff shapes, against 17 measured on oxides, nearly all by calorimetry on powders: 28% off on average (our mark is 25%), and 7 are too large in size; the changes between them are 79% off (mark 50%), and 37 of 49 go the right way. This missed our marks. The measurements disagree too: monoclinic ZrO2 has 3.45 J/m² by its heat of solution (Radha et al., 2009), and 1.93 by that of adsorbing water (Drazin and Castro, 2015).", "r²SCAN+rVV10's shifts of the outer atoms, against 18 from diffraction on TiO2, Al2O3, MgO and ZnO: 64% off on average (our mark is 40%), and 12 are too large in size; 16 of 18 have the right sign. This missed our marks.", "The crystals' ionisation energies in HSE06, one-shot or self-consistent, against 9 from photoemission on oxides and GaN: 7% off on average (our mark is 10%), and 3 are too large in size; the changes between them are 71% off (mark 50%), and 24 of 27 go the right way. This missed our marks.", "A search with twice the effort, from another seed, found a lower form, by over 0.02 J/m², in 0 of 40 bare films that keep their phase. The largest gain was 0.00 J/m², or 0% of their mean surface energy.", "The records give the forms so found, but a film with no such start may have missed as much.", "In PBEsol, Quantum ESPRESSO's energies for each area differ from VASP's by 1.1% on average, in 82 of our bare films.", "On average over the 319 of our bare ZrO2 films that had both, one-shot HSE06 differs from self-consistent HSE06 by 0.2% in the energy for each area, +0.05 eV (+0.6%) in the ionisation energy and +0.12 eV (+2.4%) in the gap."], "doubts": ["Some of these results are doubtful; see the notes after them."], "thickness_at_the_crystal's_density_nm": 0.95, "r²SCAN+rVV10_phase": "Of the 30 bonds that its middle has as cut, it has broken 0, and it has made 0 new. As vectors they lie 0.14 Å from the crystal's. The coordination there is 5.6. So it keeps its phase. It is only metastable, as another film that was found lies 0.61 eV a cell (61 meV per cation) lower in r²SCAN+rVV10, at the same lattice. Of the 30 bonds that that one's middle has as cut, it has broken 0, and it has made 2 new. As vectors they lie 0.26 Å from the crystal's. The coordination there is 6.2. So it narrowly fails our marks, and is counted as having left its phase, though it may only be a distorted form of that. Of the compound's crystals that we calculated, each turned and strained to fit, the nearest to its middle is non-polar orthorhombic (Pbcn), with the atoms a root-mean-square 0.26 Å off, and the next is monoclinic (P2₁/c), at 0.35 Å. That is no close fit.", "energies": {"about": "The film's energy over that of its crystal, for the area of its two faces, so it's their mean.", "surface_energy_J_per_m2": {"r²SCAN+rVV10": 1.943, "r²SCAN": 1.717, "PBEsol": 1.595, "LDA": 1.84, "one-shot HSE06": 1.589, "HSE06": 1.587, "spread_as_percent_of_the_main_value": 18}, "the_compound's_usual_phase": "monoclinic (P2₁/c)", "the_film's_energy_over_that_phase's_crystal_meV_per_cation": {"r²SCAN+rVV10": 1074.5, "r²SCAN": 949.7, "PBEsol": 924.8, "LDA": 1081.0, "one-shot HSE06": 870.6, "HSE06": 873.4}, "its_own_crystal's_part_of_that_meV_per_cation": {"r²SCAN+rVV10": 142.5, "r²SCAN": 125.9, "PBEsol": 159.5, "LDA": 198.1, "one-shot HSE06": 108.6, "HSE06": 112.1}}, "r²SCAN+rVV10_stress": {"about": "The film's stress beyond its crystal's, as the mean of its two faces. It's positive where a face would shrink, and x is along the cell's first axis.", "surface_stress_N_per_m": {"xx": 0.66, "yy": -0.72, "xy": -0.01}}, "levels_eV": {"the_top's_vacuum_over_the_bottom's": {"r²SCAN+rVV10": 0.0, "r²SCAN": 0.0, "PBEsol": 0.0, "LDA": 0.0, "HSE06": 0.0}, "about_the_edges": "Against the vacuum beside each face. The film's own edges are its last filled and first empty levels, wherever in the film they lie. The crystal's edges are those of the bulk, placed by the mean potential at the middle layers' cations, so they leave out surface states and confinement.", "the_film's_own_edges": {"r²SCAN+rVV10": {"top": {"ionisation_energy": 6.62, "electron_affinity": 2.12}, "bottom": {"ionisation_energy": 6.62, "electron_affinity": 2.12}, "gap": 4.5}, "one-shot HSE06": {"top": {"ionisation_energy": 7.39, "electron_affinity": 1.66}, "bottom": {"ionisation_energy": 7.39, "electron_affinity": 1.66}, "gap": 5.73}, "HSE06": {"top": {"ionisation_energy": 7.33, "electron_affinity": 1.74}, "bottom": {"ionisation_energy": 7.33, "electron_affinity": 1.74}, "gap": 5.59}}, "the_crystal's_edges": {"r²SCAN+rVV10": {"top": {"ionisation_energy": 6.65, "electron_affinity": 1.57}, "bottom": {"ionisation_energy": 6.65, "electron_affinity": 1.57}, "gap": 5.08}, "one-shot HSE06": {"top": {"ionisation_energy": 7.4, "electron_affinity": 1.07}, "bottom": {"ionisation_energy": 7.4, "electron_affinity": 1.07}, "gap": 6.34}, "HSE06": {"top": {"ionisation_energy": 7.37, "electron_affinity": 1.12}, "bottom": {"ionisation_energy": 7.36, "electron_affinity": 1.12}, "gap": 6.24}}}, "r²SCAN+rVV10_structure": {"about": "Coordinations are Hoppe's effective ones, with their weighted bond lengths. An anion's charge is Bader's, with its hydrogens'. A face's anions are those down to 1.2 Å under its outer layer of cations. As cut, each layer has cations at more than one height, and the spacings are between the layers' mean heights, not between single planes.", "space_group_within_0.05_A": "P2_1", "its_cut_leaves_two_like_faces": true, "the_crystal": {"coordination": 5.7, "bond_A": 2.096, "bader_charge_e": 2.69, "anions": ["8 O on 3 cations at 2.11 Å, -1.34 e"]}, "layers_of_cations_from_the_top": {"coordination": [4.3, 5.4, 5.6, 5.4, 4.3], "bond_A": [2.01, 2.08, 2.091, 2.08, 2.01], "bader_charge_e": [2.57, 2.65, 2.68, 2.65, 2.57]}, "spacings_between_them_A": [1.937, 1.939], "their_changes_from_the_crystal's_percent": [-7.0, 1.7, 1.8, -6.9], "each_face's_anions_and_any_foreign_ones_inside": {"top": ["3 O on 2 cations at 2.00 Å, -1.28 e", "2 O on 3 cations at 2.11 Å, -1.31 e"], "bottom": ["3 O on 2 cations at 2.00 Å, -1.28 e", "2 O on 3 cations at 2.11 Å, -1.31 e"]}, "cell_A": [[5.029, 0.0, 0.0], [0.0, 7.641, 0.0], [0.0, 0.0, 23.4]], "fractional_positions": {"O": "0.7094 0.3957 0.7009; 0.2741 0.0349 0.6858; 0.6950 0.7590 0.6565; 0.2064 0.3602 0.6282; 0.7889 0.1395 0.6163; 0.2634 0.7165 0.5972; 0.7667 0.4898 0.5659; 0.2741 0.0570 0.5476; 0.7221 0.8798 0.5366; 0.2252 0.4517 0.5124; 0.7251 0.2183 0.4876; 0.2217 0.7903 0.4634; 0.7737 0.6129 0.4525; 0.2665 0.1802 0.4341; 0.7630 0.9536 0.4028; 0.2884 0.5304 0.3837; 0.7061 0.3098 0.3718; 0.1946 0.9110 0.3435; 0.7732 0.6354 0.3143; 0.2090 0.2743 0.2991", "Zr": "0.9984 0.2239 0.6815; 0.5466 0.5305 0.6355; 0.4777 0.9421 0.6191; 0.0089 0.2507 0.5466; 0.0056 0.6942 0.5308; 0.5055 0.9757 0.4692; 0.5087 0.4191 0.4534; 0.9774 0.7279 0.3810; 0.0464 0.1395 0.3645; 0.4982 0.4461 0.3184"}}, "notes_on_the_results": {"doubts": ["ZrO2's free Pbcn crystal isn't quite a minimum in r²SCAN+rVV10. ", "Any faces with which it leaves its phase are passed over, so its faces needn't be those that it has at other thicknesses.", "No barrier towards the lower film was calculated, so this one may only rest on a shoulder on the way there."]}, "run_times": ["a crystal's r²SCAN+rVV10 relaxation in VASP, with steps from PET-MAD, 10 runs (12 to 24 atoms): 274 to 1,537 s each on 16 vCPUs (AMD EPYC, Intel Xeon).", "a search of the faces with the learned potential PET-MAD, 3 runs (30 atoms): 167 to 309 s each on 16 vCPUs (AMD EPYC, Intel Xeon).", "a film's r²SCAN+rVV10 relaxation in VASP, with steps from PET-MAD, 2 runs (30 atoms): 385 to 406 s each on 16 vCPUs (AMD EPYC).", "relaxations with the learned potential PET-MAD, 3 runs (30 atoms): 33 to 48 s each on 8 vCPUs (AMD EPYC, Intel Xeon).", "a film's single points in VASP, in r²SCAN+rVV10, r²SCAN, PBEsol and the LDA, with Bader's charges by critic2 (30 atoms): 410 s on 16 vCPUs (AMD EPYC).", "a film's one-shot HSE06 single point in VASP, after one in r²SCAN+rVV10 (30 atoms): 211 s on 16 vCPUs (AMD EPYC).", "a film's HSE06 single point in VASP, after one in r²SCAN+rVV10 (30 atoms): 1,747 s on 32 vCPUs (Intel Xeon).", "a crystal's single points in VASP, in r²SCAN+rVV10, r²SCAN, PBEsol and the LDA, with Bader's charges by critic2 (12 atoms): 126 s on 8 vCPUs (AMD EPYC).", "a crystal's one-shot HSE06 single point in VASP, after one in r²SCAN+rVV10, 3 runs (12 atoms): 118 to 199 s each on 8 vCPUs (AMD EPYC).", "a crystal's HSE06 single point in VASP, after one in r²SCAN+rVV10 (12 atoms): 683 s on 16 vCPUs (Intel Xeon).", "a crystal's single points in VASP, in r²SCAN+rVV10, r²SCAN, PBEsol and the LDA, with Bader's charges by critic2, 2 runs (12 atoms): 179 to 256 s each on 16 vCPUs (AMD EPYC).", "a crystal's HSE06 single point in VASP, after one in r²SCAN+rVV10, 2 runs (12 atoms): 838 to 1,148 s each on 32 vCPUs (AMD EPYC).", "a crystal's r²SCAN+rVV10 relaxation in VASP, with steps from PET-MAD, 2 runs (12 atoms): 330 to 446 s each on 8 vCPUs (Intel Xeon)."]}